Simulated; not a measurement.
{"film": "amorphous In–Ga oxide (In:Ga = 3:1)", "defect": "one added H", "method": "Plane-wave PAW DFT in VASP 6.6.1, with the potentials In_d, Ga_d_GW, Zn, O and H, at 450 eV, in a periodic amorphous cell of about 72 metal atoms, made self-consistent at the one k-point (¼, ¼, ¼). Each run begins with a rough one in PBEsol, which in a charged cell gives a BRMIX warning, as it starts from neutral atoms. Every run is a single point at a structure that r²SCAN relaxed in our DFT code, in a cell that a learned potential had quenched. A defect's structure is a minimum from a search about one site. It needn't be the lowest there, nor its charge the stable one. The cell has one defect for about 100 O, and a uniform background cancels any charge. Its O are matched to the perfect film's by the least movement, which also names any vacant site, and a distance from the defect is from the nearest of that site and its H. r²SCAN and LAK are meta-GGAs, and HSE06 is a screened hybrid. A quadrupole coupling, as NMR sees it, is C_Q = eQV_zz/h, where V_zz is the largest principal value in size of the electric field gradient at the nucleus, with the atoms at rest and no spin. η is that tensor's asymmetry, from 0 to 1, and near 1 the sign of C_Q means little. Q is 2.85783 for ²H, −25.58 for ¹⁷O, 772 for ¹¹⁵In, 107 for ⁷¹Ga and 122 for ⁶⁷Zn, in mb (Pyykkö, Mol. Phys. 116, 1328, 2018), the last good to 8%. The cores are frozen, so their polarisation is left out. The atoms described are any H, any hydroxyl's O, the nearest metal to any H on metal and, where electrons are trapped, the nearby metal or pair of metals whose spheres gain most s electrons in r²SCAN. Beside an H, those must also match the metals that hold the electrons in our DFT code. If that leaves no O or no metal, the most changed one is added, which is that within 4 Å whose 1s level the defect moves most, up or down. In, Ga and Zn count as bonded to O within 2.65, 2.35 and 2.5 Å, and to H within 2.45, 2.2 and 2.25, and H to O within 1.3.", "film's_making": "The film is modelled by 8 cubic, periodic and stoichiometric cells of 180 atoms, with no surface and no hydrogen of their own. A learned potential cooled each from a melt, at 10 K/ps from 1,900 to 700 K, at no pressure. r²SCAN relaxed the cells to zero pressure, though a cube keeps a shear stress of about 1 GPa, and aged them: it put a vacancy (neutral, and +2) or a proton at each O, or a hydride beside each metal atom, relaxed, undid that and relaxed again, and kept any form that was over 0.04 eV lower with no O–O or metal–metal bond. A wider search can still find lower ones. A sputtered or ALD film isn't made so, and its structure may differ.", "known_errors": "Against PySCF's r²SCAN with all electrons in 11 small molecules, the gradients at In, Ga and Zn were on average 10 to 12% too small with the usual potentials, and 2 to 4% with semicore ones, which free the next s and p shells. With either they were about 4% too small at O, and 3% too large at H. In four cells of amorphous InGaZnO₄, semicore potentials raised In's by 10%, Ga's by 9% and Zn's by 4%. No value here is corrected for that. In five defects' cells with the usual potentials, a cutoff of 600 eV or four k-points moved an element's in r²SCAN by under 1% on average. No larger cell was tried, and no second code has repeated a film.", "lab_check": "Against seven measured couplings of Zn, Ga and O in crystalline oxides and hydroxides, r²SCAN's median miss was 20%, which misses our bar of 15%, LAK's 20% and HSE06's 18%. r²SCAN's were 20 to 26% too small at three Ga, 43% at the one Zn, and up to 17% too large at three O. With semicore potentials, which we tried afterwards, its median miss was 18%. We found none at In or H, or in a film.", "series": "Quadrupole couplings: added H atoms in amorphous In–Ga oxide (In:Ga = 3:1)", "cell": {"name": "cell 3, site 144", "atoms_with_no_defect": "In54 Ga18 O108", "side_Å": 13.35, "film's_density_g/cm³": 6.51}, "charge": "−1", "hydrogen_is": "a hydroxyl", "atoms_within_4_Å_of_the_defect_or_described_below,_by_their_numbers_in_this_cell,_xyz_in_Å": "H 180: 0.00 0.00 0.00; O 112: -0.74 0.63 -0.22; O 74: 1.10 -1.17 0.18; In 38: -0.68 -2.24 -0.71; In 3: 0.37 2.18 -1.19; O 107: -0.36 -0.96 -2.34; O 175: -1.70 -1.70 0.96; In 50: -2.13 0.32 1.47; In 23: 2.58 -0.47 -1.19; Ga 59: 1.61 -1.39 1.94; O 144: 1.20 2.48 0.89; In 10: -2.20 -0.10 -2.17; O 140: 1.82 1.24 -2.35; O 90: 0.30 -1.40 3.19; O 178: -1.37 2.03 -2.52; O 131: 2.78 0.12 2.17; O 163: -1.22 1.37 3.06; Ga 60: 2.87 1.85 1.21; O 113: 2.10 -2.10 -2.43; O 166: 3.75 1.17 -0.28; O 114: -2.76 -2.26 -1.68; In 37: -3.04 2.76 0.54", "about_this_form": ["In r²SCAN this form's highest filled level lies over the conduction edge or within 0.3 eV of it, so in a larger cell the band may take its electrons.", "Its H is bonded as at charge +1, and metals nearby trap the two further electrons. Except in Ga-rich films with no In, such forms nearly always lie over their site's form at +1 in HSE06, even with the Fermi level at the conduction edge."], "nuclei": [{"nucleus": "²H of atom 180", "is": "a hydroxyl's H", "neighbours_(and_how_many_O_each_metal_has)": "nearest O at 1.002 and 1.61 Å; its O has In at 2.14 Å (5 O), In at 2.21 Å (5 O), In at 2.54 Å (6 O)", "C_Q_MHz": {"r²SCAN": 0.183, "LAK": 0.18, "HSE06": 0.184}, "η": {"r²SCAN": 0.1, "LAK": 0.11, "HSE06": 0.1}}, {"nucleus": "¹⁷O of atom 112", "is": "a hydroxyl's O", "neighbours_(and_how_many_O_each_metal_has)": "In at 2.14 Å (5 O), In at 2.21 Å (5 O), In at 2.54 Å (6 O); H at 1.002 Å", "from_the_defect_Å": 1.0, "in_the_perfect_film": "In at 2.13 Å (5 O), In at 2.16 Å (6 O), In at 2.22 Å (5 O), In at 2.31 Å (6 O)", "moved_from_there_Å": 1.02, "in_the_perfect_film_in_r²SCAN": {"C_Q_MHz": 2.76, "η": 0.27}, "C_Q_MHz": {"r²SCAN": 4.66, "LAK": 4.67, "HSE06": 4.78}, "η": {"r²SCAN": 0.6, "LAK": 0.77, "HSE06": 0.55}}, {"nucleus": "¹¹⁵In of atom 37", "is": "a metal with a share of the trapped electrons", "neighbours": "O at 2.11, 2.16 and 2.19 Å; nearest metal In at 2.77 Å", "from_the_defect_Å": 4.14, "in_the_perfect_film": "O at 2.11, 2.12, 2.16, 2.21, 2.26 and 2.43 Å; nearest metal In at 3.09 Å", "moved_from_there_Å": 0.53, "s_electrons_gained_in_r²SCAN": 0.27, "in_the_perfect_film_in_r²SCAN": {"C_Q_MHz": 223, "η": 0.51}, "C_Q_MHz": {"r²SCAN": -463, "LAK": -484, "HSE06": -489}, "η": {"r²SCAN": 0.19, "LAK": 0.18, "HSE06": 0.19}}], "other_atoms_within_4_Å": {"columns": "the atom (and its neighbours), its distance from the defect in Å, C_Q in MHz in the perfect film in r²SCAN, the same here in r²SCAN, LAK and HSE06, and η here in r²SCAN", "rows": ["O 74 (In2Ga) 1.62 4.59 3.90 3.62 4.16 0.29", "In 38 (5 O) 2.45 97 -221 -221 -233 0.84", "In 3 (5 O) 2.52 -118 -114 -112 -119 0.75", "O 107 (In3) 2.55 3.73 5.35 4.99 5.62 0.33", "O 175 (In3) 2.59 4.58 4.54 4.23 4.79 0.77", "In 50 (5 O) 2.60 381 -184 -185 -193 0.61", "In 23 (6 O) 2.88 121 121 120 127 0.80", "Ga 59 (4 O) 2.88 10.8 -15.9 -16.0 -16.6 0.78", "O 144 (In2Ga) 2.89 5.37 5.35 4.97 5.60 0.21", "In 10 (6 O) 3.09 -367 -433 -433 -457 0.47", "O 140 (In3) 3.22 4.83 5.01 4.67 5.29 0.62", "O 90 (InGa2) 3.50 3.96 5.18 4.87 5.36 0.88", "O 178 (In3Ga) 3.52 2.18 1.92 -1.84 2.08 0.98", "O 131 (In2Ga2) 3.53 -3.24 -3.58 -3.44 -3.62 0.39", "O 163 (In3, was In4) 3.57 -2.44 5.18 4.73 5.52 0.37", "Ga 60 (4 O) 3.62 17.0 22.8 23.0 23.8 0.74", "O 113 (In4) 3.84 1.51 1.80 1.62 1.93 0.59", "O 166 (In2Ga) 3.93 -3.26 3.15 -2.98 3.32 1.00", "O 114 (In4) 3.94 2.96 2.34 2.12 2.52 0.35"]}, "run_times": ["r²SCAN ground state, with core levels and field gradients, in VASP, 2 runs (180 to 181 atoms): 481 to 660 s each on 16 vCPUs (AMD EPYC, Intel Xeon).", "LAK ground state, with core levels and field gradients, in VASP (181 atoms): 1,106 s on 16 vCPUs (AMD EPYC).", "HSE06 ground state, with core levels and field gradients, in VASP (181 atoms): 3,368 s on 16 vCPUs (AMD EPYC)."]}